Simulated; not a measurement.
{"formula": "C26H20N2O8", "space_group": "P-1", "property": "relaxed structure and formation energy", "method": {"name": "r²SCAN+rVV10", "program": "dft", "known_error": "On molecular and organic crystals with hydrogen in our tests, none with a Hubbard U, it put 14 formation energies 0.1 eV per atom below their measured enthalpies, and made volumes 5% too small, on average. Its competing phases and elements may have used any of our builds. Put on one zero, their energies agreed within 0.13 meV per atom in nine of ten, but about one magnetic run in fifty ended in another state."}, "notes": ["The hull is built from a list of measured and predicted phases of these elements, in the same method. Most of those were relaxed by a learned potential and then loosely by DFT, which in a few left the potential's cell as it was.", "The formation energy leaves out zero-point energy, which matters with so much hydrogen.", "The cohesive energy is relative to free atoms, and not to free molecules.", "An organic compound can lie far above the hull and still keep, since its bonds change only over high barriers.", "The groups are judged by their atoms' distances, and leave out bonds to metals.", "A label such as C1 counts that element's sites, in the structure's order.", "The formation energy is relative to graphite, H₂ molecules, O₂ molecules and N₂ molecules.", "Our list of phases has no other structure of this formula, so none was compared.", "In a crystal of molecules, the gap in r²SCAN+rVV10 was typically 35 to 45% narrower than by G₀W₀ in our tests."], "values": {"formation_energy_eV_per_atom": -0.309, "energy_above_hull_meV_per_atom": 191, "cohesive_energy_eV_per_atom": 5.3, "band_gap_eV": 2.92, "gap_is_direct": true, "least_direct_gap_eV": 2.92, "density_g_per_cm3": 1.56, "volume_Å3_per_atom": 9.26, "magnetic_order": "none", "covalent_groups_of_non_metals_per_formula_unit": {"C8H6O4": 2, "C10H8N2": 1}, "dimensions_of_bonding": 0, "is_polar": false, "nearest_neighbours_Å": {"H–O": 1.02, "C–H": 1.08, "C–O": 1.23, "C–N": 1.33, "C–C": 1.38}, "neighbours": {"C1 and C7": "2 O at 1.23 to 1.31 Å (123 to 124° apart) and 1 C at 1.48 to 1.49 Å", "C2, C3 and C12": "3 C at 1.39 to 1.49 Å", "C4, C5, C6, C8, C9 and C11": "1 H at 1.08 Å and 2 C at 1.38 to 1.40 Å (C–C–C 120°)", "C10 and C13": "1 H at 1.08 to 1.09 Å, 1 N at 1.33 to 1.34 Å and 1 C at 1.38 Å (N–C–C 123°)", "H1, H2, H4, H6, H7, H8, H9 and H10": "1 C at 1.08 to 1.09 Å", "H3": "1 O at 1.02 Å, facing 1 O at 1.55 Å (O–H···O 176°)", "H5": "1 O at 1.05 Å, facing 1 N at 1.53 Å (O–H···N 175°)", "O1 and O4": "1 H at 1.02 to 1.05 Å and 1 C at 1.31 Å", "O2 and O3": "1 C at 1.23 Å", "N": "2 C at 1.33 and 1.34 Å (118° apart)"}, "lowest_mixture_of_other_formulas": [{"formula": "C", "share_of_atoms": 0.455}, {"formula": "H2O", "space_group": "R-3", "share_of_atoms": 0.268, "formation_energy_eV_per_atom": -1.067, "structure_is_from": "the Materials Project"}, {"formula": "(NH4)2CO3·H2O", "space_group": "Pnma", "share_of_atoms": 0.152, "formation_energy_eV_per_atom": -0.855, "structure_is_from": "OQMD"}, {"formula": "NH3·H2O", "space_group": "Pbca", "share_of_atoms": 0.125, "formation_energy_eV_per_atom": -0.675}], "energy_above_that_mixture_meV_per_atom": 191}, "structure": {"cell": {"a": 4.639, "b": 6.835, "c": 16.662, "alpha": 99.22, "beta": 90.84, "gamma": 95.96}, "sites": [["C", "2i", 0.0445, 0.394, 0.2797], ["C", "2i", 0.1069, 0.9717, 0.5282], ["C", "2i", 0.1622, 0.5548, 0.7808], ["C", "2i", 0.1579, 0.3572, 0.7931], ["C", "2i", 0.1883, 0.7777, 0.5194], ["C", "2i", 0.2391, 0.1099, 0.5926], ["C", "2i", 0.2516, 0.1959, 0.0667], ["C", "2i", 0.3549, 0.7015, 0.8264], ["C", "2i", 0.3449, 0.3071, 0.8504], ["C", "2i", 0.3933, 0.7328, 0.5729], ["C", "2i", 0.4603, 0.547, 0.1046], ["C", "2i", 0.456, 0.3491, 0.1164], ["C", "2i", 0.4458, 0.0529, 0.6423], ["H", "2i", 0.0052, 0.2438, 0.758], ["H", "2i", 0.1018, 0.6625, 0.4702], ["H", "2i", 0.1308, 0.9165, 0.0394], ["H", "2i", 0.1848, 0.2618, 0.6052], ["H", "2i", 0.2333, 0.1798, 0.3136], ["H", "2i", 0.3107, 0.5831, 0.0599], ["H", "2i", 0.359, 0.8542, 0.8166], ["H", "2i", 0.3388, 0.1547, 0.8608], ["H", "2i", 0.4622, 0.5844, 0.5684], ["H", "2i", 0.4437, 0.8393, 0.3094], ["O", "2i", 0.0674, 0.2022, 0.2732], ["O", "2i", 0.0752, 0.2398, 0.0181], ["O", "2i", 0.1815, 0.5215, 0.3304], ["O", "2i", 0.2743, 0.0117, 0.0775], ["N", "2i", 0.4771, 0.1318, 0.3673]], "relaxed_in": "r²SCAN+rVV10", "before_relaxation": {"source": "a measured one from the Crystallography Open Database", "space_group": "P-1", "cell": {"a": 4.77, "b": 7.001, "c": 17.324, "alpha": 99.22, "beta": 94.41, "gamma": 95.14}, "sites": [["C", "2i", 0.0379, 0.3994, 0.2786], ["C", "2i", 0.11, 0.9719, 0.5281], ["C", "2i", 0.1717, 0.5529, 0.7819], ["C", "2i", 0.1806, 0.3606, 0.792], ["C", "2i", 0.1921, 0.7855, 0.5195], ["C", "2i", 0.2434, 0.1027, 0.5908], ["C", "2i", 0.2514, 0.1983, 0.0659], ["C", "2i", 0.3565, 0.6956, 0.8286], ["C", "2i", 0.3714, 0.3133, 0.8481], ["C", "2i", 0.3979, 0.7413, 0.5723], ["C", "2i", 0.443, 0.5442, 0.1059], ["C", "2i", 0.4486, 0.3518, 0.1156], ["C", "2i", 0.4502, 0.046, 0.6397], ["H", "2i", 0.0571, 0.2632, 0.7609], ["H", "2i", 0.1089, 0.6905, 0.4784], ["H", "2i", 0.12, 0.903, 0.0293], ["H", "2i", 0.1939, 0.2293, 0.6002], ["H", "2i", 0.216, 0.193, 0.3133], ["H", "2i", 0.314, 0.5769, 0.0684], ["H", "2i", 0.3505, 0.8249, 0.8227], ["H", "2i", 0.3746, 0.1844, 0.8548], ["H", "2i", 0.4471, 0.6145, 0.5658], ["H", "2i", 0.4605, 0.8618, 0.319], ["O", "2i", 0.0655, 0.2125, 0.2717], ["O", "2i", 0.0729, 0.2459, 0.0168], ["O", "2i", 0.1685, 0.5208, 0.3292], ["O", "2i", 0.2694, 0.0229, 0.0743], ["N", "2i", 0.471, 0.1317, 0.3686]]}}, "measured": ["Measured at an unlisted temperature: a = 4.770 Å, b = 7.001 Å, c = 17.324 Å, α = 99.22°, β = 94.41° and γ = 95.14° (Khan et al., RSC Adv., 2014; COD 7219062). The relaxed volume is 8.5% smaller. In the measured cell, the relaxed fractional coordinates put every atom but H within 0.15 Å of its measured place, and every H within 0.30 Å. A measured place of H is often rough, above all where it was found with X-rays, which hardly see H and put it too near the atom that it is bonded to."], "notes_on_the_results": {"notes": ["DFT reaches this structure both by itself and after a learned potential has taken the relaxation's first steps. No distortion of lower symmetry was looked for, except any that an order of spins or orbitals brings, so the crystal may be unstable against one.", "Its volume ends 8% smaller than in the measured structure from which it began. The calculation leaves out thermal and zero-point expansion.", "The strongest bonds, judged by their lengths, form separate C₁₀H₈N₂ and C₈H₆O₄ groups, and the shortest contact between those is H–N at 1.53 Å. Between atoms other than H it is O–O at 2.57 Å.", "No moments survive from a start with parallel spins.", "The band gap is direct, at the zone-boundary point k = (0.5, −0.5, 0.5). The valence bands are as high at the zone-boundary point k = (0.5, 0, −0.5), to within 0.01 eV. Here k is in the reciprocal axes of the conventional cell."]}, "run_times": {"relaxation_and_ground_state": ["The learned potential PET-MAD, first guess at the structure, which DFT may not use (56 atoms): 62 s on 4 vCPUs (AMD EPYC).", "r²SCAN+rVV10 single point, 2 runs (56 atoms, 24 k-points, spin-polarised): 13 to 17 s each on 16 vCPUs (AMD EPYC).", "r²SCAN+rVV10 relaxation, 5 runs (56 atoms): from 11 s (24 k-points, 2 steps) to 35 s (24 k-points, 15 steps) on 16 vCPUs (AMD EPYC), summing to 1.7 min.", "r²SCAN+rVV10 single point with band energies, 2 runs (56 atoms, 24 k-points): 22 s (bands at 77 k-points) and 30 s (bands at 67 k-points) on 16 vCPUs.", "Together these used 53 vCPU-minutes."]}}